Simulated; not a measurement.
{"formula": "Ir", "space_group": "R-3m", "property": "plasma frequency and Fermi velocity", "method": {"name": "r²SCAN", "program": "The DFT code and BoltzTraP2 26.3.1", "known_error": "In our tests on 28 metals, its plasma frequencies missed the measured ones by 13% in the median and were mostly too high, most of all in the magnets Fe and FeSn, at 1.7 and 2.6 times the measured."}, "notes": ["BoltzTraP2 interpolated the bands from 515 irreducible k-points. The sums over the Fermi surface are at 300 K, without spin–orbit coupling. The plasma frequency is Drude's, unscreened. All electrons are taken to have one mean free path λ, which isn't calculated. Correlations that make electrons heavier are left out."], "caution": "The crystal's structure or ground state is in some doubt; see the notes after the results.", "values": {"plasma_frequency_eV": 8.49, "rms_fermi_velocity_1e5_m_per_s": 6.22, "resistivity_times_mean_free_path_1e-16_ohm_m2": 4.66, "lowest_plasma_frequency_eV": 7.38, "highest_plasma_frequency_eV": 8.99, "resistivity_times_mean_free_path_along_best_axis_1e-16_ohm_m2": 4.28, "resistivity_times_mean_free_path_along_worst_axis_1e-16_ohm_m2": 5.67}, "measured": ["Measured on Ir (Fm-3m): product of resistivity and mean free path 3.8 10⁻¹⁶ Ω m² (film, 295 K, by Fuchs' model, Fuchs-Sondheimer fit of resistivity against thickness)."], "structure": {"cell": {"a": 2.721, "c": 19.992}, "sites": [["Ir", "3a", 0, 0, 0], ["Ir", "6c", 0, 0, 0.2231]], "relaxed_in": "r²SCAN", "starting_structure": "a calculated one from the Open Quantum Materials Database"}, "ground_state": {"method": "r²SCAN", "program": "dft", "energy_above_hull_meV_per_atom": 57, "magnetic_order": "none"}, "notes_on_the_results": {"notes": ["The plasma frequency is 8.99 eV in the ab plane and 7.38 along c, with a root mean square of 8.49. On their own k-mesh, these sums have 1.02 states per eV and atom at the Fermi level.", "The resistivity times λ is 4.28 × 10⁻¹⁶ Ω m² in the ab plane and 5.67 along c, with a harmonic mean of 4.66.", "The remaining notes are on the crystal's structure and ground state.", "Another structure of this formula, a measured one (COD 9008470) in space group Fm-3m, lies 57 meV per atom below the crystal."]}, "run_times": {"this_property": ["r²SCAN single point with band energies, 3 runs (3 atoms, 1,058 k-points): from 9 s (bands at 198 k-points) to 14 s (bands at 515 k-points) on 4 vCPUs (AMD EPYC), summing to 33 s.", "BoltzTraP2, band interpolation and Boltzmann transport, 2 runs (3 atoms, 8 bands): 14 s (198 irreducible k-points) and 15 s (515 irreducible k-points) on 4 vCPUs (AMD EPYC).", "Together these used 4.1 vCPU-minutes."]}}